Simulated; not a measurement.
{"formula": "Mg2NbCo5B2", "space_group": "P4/mbm", "property": "Bader charges", "method": {"name": "r²SCAN, with Bader's analysis of the density", "program": "our DFT code", "known_error": "In our tests on over 100 crystals, our DFT code's and VASP's mean charges of an element differed by 0.01 e in the median, and by about 0.3 e at most, in perchlorates, where our DFT code's match a calculation with all the electrons."}, "notes": ["Sites are numbered by element in the order of the structure's list, and are given only where an element's atoms differ by 0.05 e or more.", "A Bader charge is not an oxidation state: in a salt it's usually smaller, and in an alloy it also counts how the atoms share the space.", "Our own script averages the atoms' charges, and gives any maximum of the density on a bond between two like atoms of a non-metal or metalloid to those atoms.", "Electrons between the atoms, as in an electride, count as an atom's unless the density has a maximum there.", "The remaining notes are on the crystal's structure and ground state.", "r²SCAN puts the magnetic metals Cr, Fe and Co too low in energy beside many of their compounds, so one that has been made can seem unstable, most of all where that element is among its competing phases.", "r²SCAN can give a metal moments that are too large, or that the real one lacks, and can choose the wrong order."], "values": {"mean_charges_e": {"Mg": 1.62, "Nb": 0.88, "Co": -0.61, "B": -0.54}, "charges_of_unlike_sites_e": {"Co1": -0.34, "Co2": -0.68}, "mean_basin_volumes_Å3": {"Mg": 5.0, "Nb": 13.8, "Co": 14.0, "B": 8.8}}, "structure": {"cell": {"a": 8.794, "c": 2.887}, "sites": [["Mg", "4g", 0.177, 0.677, 0], ["Nb", "2a", 0, 0, 0], ["Co", "2c", 0, 0.5, 0.5], ["Co", "8j", 0.0691, 0.2245, 0.5], ["B", "4g", 0.382, 0.882, 0]], "relaxed_in": "r²SCAN", "starting_structure": "a calculated one from the Alexandria database"}, "ground_state": {"method": "r²SCAN", "program": "our DFT code", "energy_above_hull_meV_per_atom": 138, "magnetic_order": "antiferromagnetic"}, "run_times": {"this_property": ["Our DFT code, r²SCAN single point with Bader charges (40 atoms, 198 k-points, spin-polarised): 7.6 min on 16 vCPUs (Intel Xeon)."]}}